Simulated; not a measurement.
{"formula": "Ba3(BO3)2", "space_group": "R-3c", "property": "phonon spectrum", "method": {"name": "harmonic phonons by finite displacements in r²SCAN", "program": "Our DFT code for the forces and phonopy 4.13 for the interpolation, with our own scripts for the force constants and sums", "known_error": "In our tests of r²SCAN, 11 of 136 crystals with a measured structure had an imaginary mode, and in 7 crystals whose lowest mode was at 20i to 73i cm⁻¹, VASP's lay within 9 cm⁻¹ of it."}, "notes": ["The LO–TO splitting is from Born charges and ε∞ found by perturbation theory in our DFT code with r²SCAN.", "The optical frequencies at Γ are without the shift of the longitudinal modes.", "The zone's boundary is listed only where a wave doubles the cell.", "A negative frequency is an imaginary one.", "Wavevectors q are in the reciprocal axes of the conventional cell.", "The remaining notes are on the crystal's structure and ground state.", "The gap in r²SCAN is typically 20 to 30% too narrow, by our tests."], "caution": "Some of these results are doubtful; see the notes after them.", "values": {"has_imaginary_modes": null, "highest_frequency_cm-1": 1292, "optical_frequencies_at_gamma_cm-1": [14, 14, 65, 65, 91, 92, 93, 100, 100, 118, 118, 129, 129, 138, 138, 148, 150, 152, 152, 170, 170, 171, 188, 192, 192, 207, 207, 234, 234, 235, 235, 241, 249, 263, 269, 269, 271, 279, 279, 574, 574, 582, 582, 590, 590, 597, 597, 714, 731, 747, 759, 879, 884, 889, 889, 1179, 1179, 1182, 1182, 1198, 1198, 1208, 1208], "highest_longitudinal_frequency_at_gamma_cm-1": 1292, "frequencies_at_zone_boundary_cm-1": {"q = (0, 1/2, 1)": [26, 34, 49, 56, 60, 61, 61, 75, 82, 83, 92, 106, 108, 115, 116, 121, 129, 137, 148, 152, 156, 158, 168, 169, 190, 192, 204, 207, 208, 226, 227, 236, 236, 247, 254, 255, 255, 256, 267, 271, 297, 297, 573, 578, 578, 587, 588, 590, 595, 605, 714, 734, 749, 759, 881, 883, 886, 890, 1170, 1180, 1181, 1192, 1192, 1203, 1211, 1274], "q = (1/2, 0, 1/2)": [32, 32, 46, 46, 52, 52, 75, 75, 88, 88, 98, 98, 110, 110, 127, 127, 137, 137, 140, 140, 161, 161, 164, 164, 190, 190, 199, 199, 206, 206, 235, 235, 245, 245, 252, 252, 260, 260, 276, 276, 305, 305, 577, 577, 582, 582, 593, 593, 595, 595, 723, 723, 755, 755, 882, 882, 888, 888, 1174, 1174, 1188, 1188, 1192, 1192, 1250, 1250], "q = (0, 0, 3/2)": [55, 55, 60, 60, 60, 60, 71, 71, 71, 71, 93, 93, 117, 117, 117, 117, 143, 143, 161, 161, 161, 161, 162, 162, 192, 192, 192, 192, 235, 235, 235, 235, 236, 236, 244, 244, 267, 267, 267, 267, 272, 272, 577, 577, 577, 577, 596, 596, 596, 596, 721, 721, 756, 756, 881, 881, 888, 888, 1174, 1174, 1174, 1174, 1226, 1226, 1226, 1226]}, "dispersion_cm-1": {"(ζ, 0, 0)": {"ζ = 0": [0, 0, 0, 14, 14, 65, 67, 91, 92, 93, 100, 100, 118, 118, 129, 129, 138, 138, 148, 150, 152, 152, 170, 170, 171, 188, 192, 193, 207, 225, 234, 235, 235, 241, 249, 259, 263, 269, 271, 279, 279, 341, 574, 574, 582, 586, 590, 590, 597, 599, 714, 731, 747, 759, 879, 884, 889, 889, 1179, 1179, 1182, 1198, 1198, 1198, 1208, 1292], "ζ = 1/4*": [-20, 21, 29, 30, 54, 65, 68, 77, 90, 91, 92, 104, 112, 116, 123, 130, 136, 138, 144, 151, 154, 156, 168, 169, 173, 187, 195, 196, 205, 223, 235, 235, 239, 248, 251, 257, 260, 263, 269, 282, 283, 334, 575, 578, 580, 583, 590, 590, 598, 599, 714, 732, 748, 759, 879, 885, 888, 889, 1177, 1178, 1181, 1186, 1193, 1212, 1213, 1287], "ζ = 3/4*": [27, 42, 45, 51, 58, 61, 62, 76, 78, 86, 91, 106, 114, 115, 115, 122, 136, 143, 148, 150, 156, 159, 173, 177, 184, 189, 200, 204, 213, 219, 232, 235, 242, 243, 245, 246, 263, 266, 268, 277, 280, 291, 575, 576, 581, 581, 592, 594, 596, 600, 714, 735, 750, 759, 881, 884, 886, 890, 1170, 1176, 1179, 1191, 1193, 1212, 1215, 1259], "ζ = 3/2": [26, 34, 49, 56, 60, 61, 61, 75, 82, 83, 92, 106, 108, 115, 116, 121, 129, 137, 148, 152, 156, 158, 168, 169, 190, 192, 204, 207, 208, 226, 227, 236, 236, 247, 254, 255, 255, 256, 267, 271, 297, 297, 573, 578, 578, 587, 588, 590, 595, 605, 714, 734, 749, 759, 881, 883, 886, 890, 1170, 1180, 1181, 1192, 1192, 1203, 1211, 1274]}, "(ζ, ζ, 0)": {"ζ = 0": [0, 0, 0, 14, 14, 65, 67, 91, 92, 93, 100, 100, 118, 118, 129, 129, 138, 138, 148, 150, 152, 152, 170, 170, 171, 188, 192, 193, 207, 225, 234, 235, 235, 241, 249, 259, 263, 269, 271, 279, 279, 341, 574, 574, 582, 586, 590, 590, 597, 599, 714, 731, 747, 759, 879, 884, 889, 889, 1179, 1179, 1182, 1198, 1198, 1198, 1208, 1292], "ζ = 1/6*": [-21, 25, 29, 35, 61, 64, 68, 73, 89, 90, 96, 99, 112, 114, 124, 128, 135, 141, 142, 152, 154, 156, 168, 170, 174, 187, 195, 197, 205, 222, 235, 236, 238, 250, 251, 257, 259, 262, 268, 282, 285, 331, 574, 578, 580, 584, 588, 591, 598, 599, 714, 732, 748, 759, 879, 885, 887, 890, 1176, 1179, 1180, 1185, 1192, 1213, 1214, 1286], "ζ = 1/3*": [15, 40, 43, 46, 54, 66, 66, 78, 78, 90, 94, 102, 106, 114, 119, 131, 131, 133, 138, 153, 156, 156, 167, 172, 184, 194, 195, 205, 209, 214, 234, 236, 239, 251, 253, 253, 255, 262, 265, 280, 293, 309, 574, 575, 582, 583, 590, 594, 596, 600, 714, 733, 748, 759, 880, 884, 886, 890, 1172, 1179, 1180, 1185, 1190, 1212, 1218, 1277], "ζ = 1/2": [26, 34, 49, 56, 60, 61, 61, 75, 82, 83, 92, 106, 108, 115, 116, 121, 129, 137, 148, 152, 156, 158, 168, 169, 190, 192, 204, 207, 208, 226, 227, 236, 236, 247, 254, 255, 255, 256, 267, 271, 297, 297, 573, 578, 578, 587, 588, 590, 595, 605, 714, 734, 749, 759, 881, 883, 886, 890, 1170, 1180, 1181, 1192, 1192, 1203, 1211, 1274]}, "(0, 0, ζ)": {"ζ = 0": [0, 0, 0, 14, 14, 65, 65, 91, 92, 100, 100, 110, 118, 118, 129, 129, 138, 148, 150, 152, 152, 170, 170, 171, 188, 192, 192, 207, 207, 234, 234, 235, 235, 239, 249, 253, 263, 269, 269, 271, 279, 279, 574, 574, 582, 582, 590, 590, 597, 597, 731, 733, 747, 759, 880, 884, 889, 889, 1179, 1179, 1182, 1182, 1198, 1198, 1208, 1208], "ζ = 1/4*": [-15, -15, 20, 29, 29, 65, 65, 86, 89, 98, 98, 115, 117, 117, 128, 128, 133, 146, 153, 153, 153, 168, 168, 178, 186, 193, 193, 207, 207, 232, 232, 237, 237, 238, 248, 253, 263, 268, 268, 271, 279, 279, 574, 574, 583, 583, 590, 590, 597, 597, 727, 734, 750, 758, 881, 884, 888, 889, 1180, 1180, 1181, 1181, 1194, 1194, 1214, 1214], "ζ = 3/4*": [21, 21, 46, 46, 57, 61, 68, 68, 75, 89, 89, 113, 113, 116, 125, 125, 133, 142, 149, 149, 165, 172, 172, 172, 190, 190, 205, 205, 208, 227, 227, 236, 240, 240, 243, 253, 262, 262, 265, 271, 279, 279, 574, 574, 582, 582, 593, 593, 598, 598, 716, 738, 752, 758, 882, 883, 886, 890, 1173, 1173, 1184, 1184, 1195, 1195, 1232, 1232], "ζ = 3/2": [55, 55, 60, 60, 60, 60, 71, 71, 71, 71, 93, 93, 117, 117, 117, 117, 143, 143, 161, 161, 161, 161, 162, 162, 192, 192, 192, 192, 235, 235, 235, 235, 236, 236, 244, 244, 267, 267, 267, 267, 272, 272, 577, 577, 577, 577, 596, 596, 596, 596, 721, 721, 756, 756, 881, 881, 888, 888, 1174, 1174, 1174, 1174, 1226, 1226, 1226, 1226]}}, "density_of_states": {"bin_width_cm-1": 100, "percent_of_modes": [16, 24, 22, 1, 0, 11, 1, 6, 6, 0, 0, 8, 4], "percent_imaginary": 0.3}, "mean_frequency_cm-1": null, "zero_point_energy_meV_per_atom": null, "vibrational_entropy_J_per_K_mol_atoms": null, "isochoric_heat_capacity_J_per_K_mol_atoms": null}, "structure": {"cell": {"a": 9.518, "c": 13.515}, "sites": [["Ba", "18e", 0.3487, 0, 0.25], ["B", "12c", 0, 0, 0.114], ["O", "36f", 0.0059, 0.1491, 0.3864]], "relaxed_in": "r²SCAN", "starting_structure": "a calculated one from the Materials Project"}, "ground_state": {"method": "r²SCAN", "program": "our DFT code", "energy_above_hull_meV_per_atom": 7, "magnetic_order": "none"}, "notes_on_the_results": {"notes": ["The force constants are from frozen waves at 4 distinct wavevectors, on a superlattice that is at least 14 Å across. One more wave was calculated, where the interpolation was imaginary. 2 further waves were calculated apart, and the interpolation doesn't use them.", "It isn't settled whether any mode is imaginary. The lowest calculated mode is 10i cm⁻¹ at q = (1/5, 1/5, 0). That mode's stiffness is within the calculation's noise of zero. It has 75% of its kinetic energy on Ba and 21% on O.", "The sums over the modes don't count as values, since they need every mode to be real, which is in doubt. With every imaginary mode, which is 0.3% of all, taken as a real one of the same size, the sums over the zone give a mean frequency of 418 cm⁻¹, a zero-point energy of 77.7 meV per atom, and at 298 K an entropy of 24.0 and a heat capacity of 17.8 J/(K·mol of atoms). The lowest gap in the spectrum runs from 341 to 573 cm⁻¹.", "The dispersion's lines are in the reciprocal axes of the conventional cell, and run from Γ up to the wave that doubles the primitive cell. A point with * is interpolated, which is least sure for the lowest branches, and can make a real mode imaginary. At ζ = 0 the longitudinal modes have their shift for that direction. A mode with * that lies below the lowest calculated one may be the interpolation's own error. Here the interpolation may well make the lowest modes too soft.", "The remaining notes are on the crystal's structure and ground state.", "The crystal lies 7 meV per atom above another structure of this formula, one from our own calculations in space group C2/c."]}, "run_times": {"this_property": ["Our DFT code, r²SCAN single point, 16 runs (22 atoms): from 17 s to 31 s (both of those: 32 k-points) on 4 vCPUs (AMD EPYC), summing to 7.5 min.", "Our DFT code, r²SCAN single point, 80 runs: from 13 s (44 atoms, 16 k-points) to 3.9 min (176 atoms, 16 k-points) on 16 vCPUs (AMD EPYC), summing to 60 min.", "Our DFT code, r²SCAN DFPT permittivity and Born charges with their ground state (22 atoms, 32 k-points, further k-points of its own for the field's response): 12 s on 16 vCPUs (AMD EPYC).", "phonopy, phonon spectrum and thermal properties from given force constants (22 atoms): 4 s on 4 vCPUs (AMD EPYC).", "phonopy, phonon density of states from given force constants (22 atoms): 2 s on 4 vCPUs (Intel Xeon).", "phonopy, phonon dispersion from given force constants (22 atoms): 1 s on 4 vCPUs (Intel Xeon).", "Together these used 16 vCPU-hours."]}}